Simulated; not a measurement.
{"step": "AlH(CH3)2* → AlH(CH3)* + CH3*", "covered_by": "dmap*, 4 in the cell, or 2.2 a nm²", "abbreviations": {"dmap": "1-dimethylamino-2-propoxide, C5H12NO"}, "face": "θ-CuAl₂(001)", "about": "Part of a network of reactions for the thermal atomic layer deposition of CuAl2 on itself. The slab was cut from the crystal at rev-vdW-DF2's lattice (a = 6.044, c = 4.870 Å), and is 7.1 Å thick, with its lowest 55% of atoms held and Al outermost. In rev-vdW-DF2 it had the lowest surface energy of 29 endings of 9 low-index faces that aren't polar, each in its smallest cell, at chemical potentials midway between those of the film's equilibria with its two neighbouring solids. In rev-vdW-DF2's tests of this slab with Cl, CO and an adatom, a finer k-mesh than the energies' moved an energy of adsorption by up to 0.07 eV (5.8%), a wider cell (where the site was the same) by 0.02 eV (1.8%), and more held layers by 0.10 eV (8.0%), where the percentages are of those energies' mean size. The film is taken to be this form of the crystal, though it may grow in another, or be amorphous.", "method": "Plane-wave PAW DFT in our DFT code. rev-vdW-DF2 made the structures and vibrations, from starts that learned potentials proposed, and r²SCAN+rVV10, optB88-vdW and RPBE are single points on those structures. optB88-vdW is close kin to rev-vdW-DF2, so their agreement shows little. RPBE has no dispersion, so it binds large fragments too weakly, to the slab and to each other. A star marks what is adsorbed. Energies are electronic, with no zero-point energy unless they say so. PET-MAD ran with D3 dispersion. The slab is Al80Cu30, with its lowest 60 atoms held, in a cell of 1.83 nm² by 27.5 Å, with a dipole correction. Its k-mesh is 2×2 shifted for structures and 3×3 for energies, which are extrapolated from a Gaussian smearing of 0.2 eV. Each energy had a search for lower electronic states. rev-vdW-DF2's also tested for a magnet, and the other methods have spin only where it found one. In a bond or a structure the slab's atoms are marked (s) and the layer's (l), and z is from the slab's highest atom under the layer alone. Atoms count as bonded within 1.22 times the sum of their covalent radii plus 0.1 Å, and hollows of different stacking aren't told apart. Wavenumbers are with the slab held still, so by the reduced mass the stretch of a bond to one of its atoms is too low, by up to about half where that atom is much the lighter. The layer is held still too, so the stretch of a heavy atom's bond to one of its light atoms can be several times too low. The layer's copies are spectators, and whatever the equation names is added to them. Every structure has that same count, which stay whole on the slab but are arranged anew, and its energy is taken against the layer alone, as its own search arranged it, which needn't be the lowest way. What is added can squeeze the spectators into the rest of a small cell, which can cost more than on a wide face at this coverage. Only a metal atom that is added, bare or in a complex, may bond to spectators, and not if one of its ligands is their like. Any other bond to one counts as another species, and so as another step. Whether such a layer would form, or last at a process's temperature, isn't tested here. Each reactant and product is at its lowest found, in a cell of its own with the whole layer. But AlH(CH3)2* was sought by landing the free molecule, so a lower form may lie behind a barrier. A path may pass through such a form, and the values still count from the given one.", "the_layer_alone_in_rev-vdW-DF2": {"copies_by_their_bonds": {"N to 1 Al; O to 2 Al": 2, "O to 2 Al": 1, "N to 1 Al; O to 1 Al": 1}, "it_rebuilds_the_face": "It moves atoms of the slab by up to about 0.8 Å."}, "search": "The learned potential PET-MAD began 18 scans and 40 guesses with the bonds half made, tried tops in 80 further arrangements of the spectators, and refined the lowest. DFT tried 3 of its lowest paths, and a lower one may exist. Moves between sites, of the spectators too, are taken to be faster than the step.", "known_errors": ["Against 15 barriers of small molecules on Ru, Rh, Ir and NiAl, derived from measurements (three are those of functionals that match molecular beams, one of them RPBE), the mean absolute error was 0.41 eV (46% of the mean size) in rev-vdW-DF2, 0.50 (55%) in r²SCAN+rVV10, 0.35 (39%) in optB88-vdW and 0.16 (18%) in RPBE. On average rev-vdW-DF2 put the 7 from the gas 0.56 eV (77%) too low, the 5 splittings on the surface 0.29 eV (31%) too low and the 3 recombinations 0.28 eV (22%) too high. In rev-vdW-DF2, 29 differences between them of over 0.2 eV (0.87 on average) were 58% off, and 86% had the right sign. So rev-vdW-DF2 missed our pass mark (0.2 eV and 25%, with differences under 50% off and 85% right in sign). RPBE met it. Trends between faces are barely tested. No measured case had a halogen, a precursor or a large ligand, or was on Mo or a silicide.", "In all 26 whole reactions that were checked against tabulated enthalpies (of metal halides, carbonyls and RuO₄), all four methods put the way from the gaseous precursor to the film too far uphill, by a mean 1.6 to 1.9 eV a molecule (47% to 57% of the mean size). Their spread doesn't show this error, and how it's shared among the steps is unknown.", "That check is of clean faces. Among spectators only two values were checked, water's binding among O on Ru and CO's barrier to burning among O on Rh (with 0.44 of a layer, against the measured 0.5), and the mean absolute error was 0.18 eV (20% of the mean size) in rev-vdW-DF2, 0.33 (37%) in r²SCAN+rVV10, 0.18 (21%) in optB88-vdW and 0.27 (30%) in RPBE. These are too few for a pass.", "A lower arrangement may exist. A fragment that is no step's reactant has seldom had such a start.", "Of 161 random states and tops on covered faces, a search twice as long from another seed found one lower by over 0.1 eV for 29 (18%), by 1.12 eV at most, and only a higher one for 25. It found one for 1 of the 2 that had none.", "In 14 random cases with no spin in the narrower cells, VASP's r²SCAN+rVV10 gave the saddles' heights over their two ends within 0.008 eV of this program's on average (1.0% of their mean size), and 0.04 eV at worst."], "outcome": "The top is a saddle that was converged on DFT's forces, with a negative curvature along its mode. DFT relaxations from its two sides gave the structures before and after it. Those could stop at 0.05 eV/Å, so either may be a shelf and no true minimum.", "top_above_the_reactants_eV": {"covered": {"r²SCAN+rVV10": 0.77, "optB88-vdW": 0.91, "RPBE": 1.43}, "clean": {"rev-vdW-DF2": 0.17, "r²SCAN+rVV10": 0.1, "optB88-vdW": 0.22, "RPBE": 0.28}}, "top_above_the_free_molecule_eV": {"covered": {"r²SCAN+rVV10": -0.71, "optB88-vdW": -0.61, "RPBE": 0.94, "signs": "differ, but only by RPBE's"}, "clean": {"rev-vdW-DF2": -1.36, "r²SCAN+rVV10": -1.61, "optB88-vdW": -1.34, "RPBE": -0.69}}, "top_above_the_products_eV": {"covered": {"r²SCAN+rVV10": 1.07, "optB88-vdW": 1.07, "RPBE": 1.42}, "clean": {"rev-vdW-DF2": 0.24, "r²SCAN+rVV10": 0.07, "optB88-vdW": 0.37, "RPBE": 0.47}}, "reaction_energy_eV": {"covered": {"rev-vdW-DF2": -0.19, "r²SCAN+rVV10": -0.3, "optB88-vdW": -0.16, "RPBE": 0.01, "range": "0.31 eV, 188% of their mean size (0.14 eV without RPBE)", "signs": "too near zero to tell"}, "clean": {"rev-vdW-DF2": -0.07, "r²SCAN+rVV10": 0.03, "optB88-vdW": -0.15, "RPBE": -0.19}}, "rise_of_the_top_from_the_clean_face_eV": {"r²SCAN+rVV10": 0.9, "optB88-vdW": 0.74, "RPBE": 1.63, "signs": "agree"}, "entrance": "PET-MAD pressed the molecule through the layer onto the slab and lifted it off in several ways, and DFT relaxed only the highest point of the lowest one or two, with the height of its centre held and springs that keep its bonds from stretching far, which can raise it. A point whose layer then moved by over 0.8 Å is passed over, so the easiest way in may be lower. It lay 6.9 Å from the slab, and at -0.07 eV against the free molecule in rev-vdW-DF2. So no clear barrier over the gas was seen, but the potential may hide one further in. The layer moved by up to 0.6 Å in that relaxation, so a point further in may lie higher.", "rates": {"about": "By transition-state theory, at kT/h over the highest in free energy of the top and the two sides, with no tunnelling, diffusion or count of equivalent paths. Where two fragments meet, a constant is per site, and is to be multiplied by both coverages. The adsorbate's atoms vibrate harmonically on a rigid slab, with imaginary modes and those under 50 cm⁻¹ raised to that, which understates the entropy of what is loosely bound. They leave out the layer's own vibrations and the entropy of its arrangements.", "°C": [200, 300, 400], "forward": {"rev-vdW-DF2_zero_point_change_to_the_top_eV": -0.06, "rev-vdW-DF2_prefactor_over_the_top_at_300_°C_per_s": "1.0e+13", "log10_rate_constant_per_s": {"rev-vdW-DF2": [4.8, 6.3, 7.3], "r²SCAN+rVV10": [5.4, 6.8, 7.8], "optB88-vdW": [4.0, 5.6, 6.8], "RPBE": [-1.6, 1.0, 2.8], "range": [7.0, 5.8, 5.0], "range_without_RPBE": [1.4, 1.2, 1.0]}}, "backward": {"rev-vdW-DF2_zero_point_change_to_the_top_eV": -0.07, "rev-vdW-DF2_prefactor_over_the_top_at_300_°C_per_s": "5.4e+13", "log10_rate_constant_per_s": {"rev-vdW-DF2": [3.5, 5.4, 6.7], "r²SCAN+rVV10": [3.0, 4.9, 6.3], "optB88-vdW": [3.0, 5.0, 6.3], "RPBE": [-0.7, 1.9, 3.7], "range": [4.2, 3.5, 3.0], "range_without_RPBE": [0.5, 0.5, 0.4]}}, "from_the_gas": {"about": "Of an ideal gas that is trapped at every collision, and then either leaves or takes this step, on 15 sites a nm². It assumes a free way to where the path begins, which may be a ready hole in the layer, so the real chance may be orders of magnitude lower.", "collisions_per_site_and_s_at_10_Pa": [11000.0, 9600.0, 8900.0], "log10_chance_per_collision_if_the_way_in_is_free": {"rev-vdW-DF2": [-0.6, -1.3, -1.8], "r²SCAN+rVV10": [0.0, -0.2, -0.6], "optB88-vdW": [-0.1, -0.7, -1.2], "RPBE": [-16.0, -14.1, -12.8], "range": [16.0, 13.9, 12.2], "range_without_RPBE": [0.6, 1.1, 1.2]}}}, "in_rev-vdW-DF2": {"apart": {"AlH(CH3)2*": "Al to 1 Al; H to 1 Al; Al to a spectator's O", "AlH(CH3)*": "Al to 3 Al; H to 1 Al; Al to a spectator's O", "CH3*": "C to 1 Al"}, "along_the_path": {"before": {"eV_against_the_top_on_the_structures_mesh": -0.56, "parting_Al1–C2_Å": 2.01, "bonded": "Al to 2 Al; H to 1 Al"}, "top": {"eV_against_the_top_on_the_structures_mesh": 0.0, "parting_Al1–C2_Å": 2.5, "bonded": "Al to 2 Al; C to 1 Al; H to 1 Al"}, "after": {"eV_against_the_top_on_the_structures_mesh": -0.62, "parting_Al1–C2_Å": 4.2, "bonded": "Al to 3 Al; C to 1 Al; H to 1 Al"}}, "at_the_top": {"bonds_to_the_slab_Å": {"Al1–Al(s)": [2.6, 2.77], "C2–Al(s)": [2.12], "H10–Al(s)": [1.77]}, "own_bonds_Å": {"Al1–C2": 2.5, "Al1–C6": 2.0, "Al1–H10": 1.7}, "bader_charge_e": -1.36, "bader_charges_e": {"Al1": 1.09, "C2": -0.77, "C6": -0.67}, "work_function_eV": {"the_layer_alone": 2.15, "with_it": 2.17}, "wavenumbers_cm-1": "153i 84 103 116 138 172 192 202 232 342 422 564 581 595 616 638 1139 1152 1175 1367 1385 1399 1400 1449 2863 2900 2910 2971 2976 2981", "to_the_nearest_spectators_Å": ["H10–H(l) 2.03", "H5–H(l) 2.06", "Al1–H(l) 2.70"], "structure_Å": "Al1 0.00 0.00 1.91; C2 -2.49 0.19 2.07; H3 -2.38 1.06 2.74; H4 -2.12 -0.71 2.60; H5 -3.57 -0.03 2.00; C6 0.26 0.32 3.87; H7 -0.07 -0.53 4.48; H8 1.34 0.46 4.08; H9 -0.26 1.22 4.24; H10 -0.06 1.56 1.23; Al(s) 0.51 1.38 -0.43; Al(s) 1.00 -1.46 0.01; Al(s) -2.52 0.62 -0.01; H(l) 1.52 2.71 1.78; H(l) -5.53 0.14 2.62; H(l) 0.54 -2.54 2.65"}}, "notes": ["AlH(CH3)2* is bound differently on the clean face (Al to 3 Al; H to 1 Al), so the two faces' values are of unlike states.", "Some of the clean face's values are from a cell of another width."], "notes_on_the_results": {"doubts": ["AlH(CH3)*, with the layer, moves an atom of the slab by about 0.8 Å, so it doesn't simply lie on the face as that was cut.", "CH3*, with the layer, moves an atom of the slab by about 0.85 Å, so it doesn't simply lie on the face as that was cut.", "The top, with the layer, moves an atom of the slab by about 0.85 Å, so it doesn't simply lie on the face as that was cut."]}, "run_times": ["a search for a fragment's layers with the learned potential PET-MAD (300 atoms): 11,188 s on 16 vCPUs (AMD EPYC).", "anneals by molecular dynamics, and relaxations with a learned potential, and not DFT (186 atoms): 157 s on one shared H100.", "relaxations with a learned potential, and not DFT (186 atoms): 2 s on one shared H100.", "rev-vdW-DF2 relaxation of a slab in our DFT code, 5 runs (186 atoms): 207 to 378 s each on 16 vCPUs (AMD EPYC).", "rev-vdW-DF2 single point on a slab in our DFT code, with a search for lower electronic states, 3 runs (186 to 196 atoms): 115 to 573 s each on 16 vCPUs (AMD EPYC, Intel Xeon).", "a search for a fragment's poses with the learned potential PET-MAD (120 atoms): 1,030 s on 16 vCPUs (AMD EPYC).", "a search for a step's saddles with the learned potential PET-MAD, 2 runs (120 to 196 atoms): 867 to 3,606 s each on 16 vCPUs (AMD EPYC, Intel Xeon).", "a search for a fragment's poses among spectators with the learned potential PET-MAD (196 atoms): 4,765 s on 16 vCPUs (Intel Xeon).", "rev-vdW-DF2 search for a saddle and its ends in our DFT code, with the learned potential PET-MAD choosing the steps (196 atoms): 2,851 s on 16 vCPUs (AMD EPYC).", "r²SCAN+rVV10 single point on a slab in our DFT code, with a search for lower electronic states, 2 runs (186 to 196 atoms): 252 to 553 s each on 16 vCPUs (AMD EPYC, Intel Xeon).", "optB88-vdW single point on a slab in our DFT code, with a search for lower electronic states, 2 runs (186 to 196 atoms): 106 to 108 s each on 16 vCPUs (AMD EPYC).", "RPBE single point on a slab in our DFT code, with a search for lower electronic states, 2 runs (186 to 196 atoms): 84 to 216 s each on 16 vCPUs (AMD EPYC, Intel Xeon).", "rev-vdW-DF2 force constants of an adsorbate by finite differences in our DFT code, 2 runs (196 atoms): 1,130 to 1,335 s each on 16 vCPUs (Intel Xeon)."]}